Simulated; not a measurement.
{"formula": "C16H12Cl4N2O2", "space_group": "C2/c", "property": "orbital make-up of the electronic states", "method": {"name": "r²SCAN+rVV10, with Löwdin's projections of the states", "program": "our DFT code", "known_error": "In our tests on 61 crystals, our DFT code and VASP agreed within 0.05 eV on a centre and 1 point on a share nine times in ten, but another choice of orbitals often changes a share by 10 to 60% of itself, and typically moves a centre by 0.1 eV, or by 0.3 for an early metal's d and 0.7 for a metal's p."}, "notes": ["Our DFT code projects the states on free atoms' orbitals, made orthogonal by Löwdin's method, and our own script averages over energy, so counts and shares are approximate.", "A shell's centre is the mean energy of the middle 80% of its filled states, over all its element's atoms, and its marks are the means around their 10% and 90% points. Its count includes its share of the bonds, so a formally empty shell has one too.", "Energies are from the valence-band top, and states are counted down to −12 eV. A shell may have gaps between its marks, so its centre is a mean and needn't be a level. Weight in a distant band can pull a mark far out, and the centre too.", "The shares of the highest filled and the lowest empty state are means over any states that are degenerate with them. Those within 0.3 eV can differ, since a flatter band nearby can outweigh that state.", "The rest of the states lies in shells that aren't named, such as most elements' outer s, or in no orbital, as between the atoms."], "caution": "Some of these results are doubtful; see the notes after them.", "structure": {"cell": {"a": 19.154, "b": 10.092, "c": 8.829, "beta": 114.04}, "sites": [["C", "8f", 0.063, 0.2423, 0.1459], ["C", "8f", 0.0753, 0.3751, 0.1745], ["C", "8f", 0.0943, 0.15, 0.2757], ["C", "8f", 0.1219, 0.421, 0.3349], ["C", "8f", 0.1393, 0.1935, 0.4325], ["C", "8f", 0.1388, 0.4424, 0.8546], ["C", "8f", 0.1577, 0.3309, 0.4728], ["C", "8f", 0.2122, 0.7451, 0.5107], ["H", "8f", 0.0523, 0.4458, 0.0738], ["H", "8f", 0.0832, 0.0453, 0.251], ["H", "8f", 0.1122, 0.3756, 0.7504], ["H", "8f", 0.1683, 0.1953, 0.9163], ["H", "8f", 0.2113, 0.4597, 0.0871], ["H", "8f", 0.2209, 0.2195, 0.134], ["O", "8f", 0.2016, 0.3699, 0.6163], ["N", "8f", 0.1872, 0.3911, 0.9931], ["Cl", "8f", 0.0105, 0.1859, 0.9452], ["Cl", "8f", 0.1786, 0.0794, 0.5914]], "relaxed_in": "r²SCAN+rVV10", "starting_structure": "a measured one from the Crystallography Open Database"}, "values": {"filled_shells": {"C 2p": {"electrons_per_atom": 2.6, "centre_eV": -5.7, "lower_mark_eV": -9.6, "upper_mark_eV": -1.5}, "H 1s": {"electrons_per_atom": 0.6, "centre_eV": -6.6, "lower_mark_eV": -10.7, "upper_mark_eV": -4.0}, "O 2p": {"electrons_per_atom": 4.7, "centre_eV": -3.35, "lower_mark_eV": -6.8, "upper_mark_eV": -0.7}, "N 2p": {"electrons_per_atom": 3.4, "centre_eV": -6.58, "lower_mark_eV": -11.1, "upper_mark_eV": -1.8}, "Cl 3p": {"electrons_per_atom": 5.1, "centre_eV": -3.79, "lower_mark_eV": -7.1, "upper_mark_eV": -2.2}}, "shares_within_0.3_eV_of_the_valence_band_top_percent": {"C 2p": 56, "O 2p": 22, "Cl 3p": 14, "N 2p": 6, "the rest": 2}, "shares_within_0.3_eV_of_the_conduction_band_bottom_percent": {"C 2p": 72, "N 2p": 16, "O 2p": 6, "Cl 3p": 1, "H 1s": 1, "the rest": 4}, "shares_of_the_highest_filled_state_percent": {"C 2p": 55, "O 2p": 27, "Cl 3p": 12, "N 2p": 3, "the rest": 2}, "shares_of_the_lowest_empty_state_percent": {"C 2p": 74, "N 2p": 15, "O 2p": 5, "Cl 3p": 1, "H 1s": 1, "the rest": 4}}, "ground_state": {"method": "r²SCAN+rVV10", "program": "our DFT code", "energy_above_hull_meV_per_atom": 300, "magnetic_order": "none"}, "notes_on_the_results": {"notes": ["What a shell has below the lowest energy that is counted, as in the 2s bands of N, O and F, is left out, so its count can be short. That limit may run through a band here, so the marks and centres of H 1s and N 2p may depend on it.", "The remaining notes are on the crystal's structure and ground state.", "Its volume ends 7% smaller than in the measured structure from which it began. The calculation leaves out thermal and zero-point expansion.", "In our tests on crystals of molecules, so narrow a gap in r²SCAN+rVV10 was typically 25 to 40% narrower than HSE06's, which may itself be too narrow."]}, "run_times": {"this_property": ["Our DFT code, r²SCAN+rVV10 single point with density of states (72 atoms, 3×3×3 k-mesh, 7×7×7 k-mesh for the density of states): 3.1 min on 16 vCPUs (Intel Xeon)."]}}